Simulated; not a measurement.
{"property": "migration barrier of a dopant or an impurity", "host": "Al2O3", "host_structure": "θ-phase", "guest": "Au", "defect": "interstitial Au", "charge": 1, "unpaired_electrons": 0, "choice_of_charge": "A rough first look in r²SCAN tried the charges +3, +1 and −1. This one was taken as the lowest of those over part of the gap. It needn't be the stable one at a given Fermi level.", "definition": "The highest point of the lowest path that was found on which the guest can travel without end in at least one direction, counted from the defect's lowest form (a form is a relaxed local minimum), at a fixed charge and spin. As for diffusion in equilibrium, the path needn't pass through that form, though a guest that starts there has to get out of it first. The guest may take a host atom's site while that atom stays beside it (within 3.3 Å for the lowest form, unless the path has a lower one, and about 4.7 Å on the way, or 0.3 Å more in the larger cell). It leaves out the energy to form the defect, and any trapping at others.", "method": "Plane-wave PAW DFT in our DFT code, on the host's r²SCAN lattice, with the supercell fixed and all atoms free. Forms were relaxed from many starts and joined by climbing-image elastic bands, in r²SCAN at 420 eV, in 100 sites with one mean-value k-point. The search then went on from its low forms and hops in 240 sites with the Γ point. In all it took 148 relaxations and 120 bands in r²SCAN. r²SCAN's barrier is from single points on the deciding structures, at 520 eV with one mean-value k-point. HSE06's adds to each of those the change from r²SCAN to HSE06 in the 100-site cell, where both relaxed the forms and the bands. HSE06 had no search of its own. The barrier has no spin polarisation. Single points at 420 eV, with the searches' k-points, then tested the lowest form and the highest saddle against r²SCAN's triplet and, if that lay under 2.5 eV above, against a start with opposite spins. Warnings about magnetism can come from those. A charged cell has a uniform background, and no correction, which would nearly cancel in a barrier. There is no zero-point, thermal, spin–orbit or added dispersion term.", "known_errors": "Against measured barriers of interstitials, r²SCAN missed 13 in covalent semiconductors, mostly silicon, by 0.11 eV on average (at worst 0.75 too low); 5 of H, Li and He in TiO₂, SnO₂ and In₂O₃ by 0.42 eV on average (at worst 1.15 too low); and 10 loosely measured ones, most in nitrides, by 0.43 eV on average (at worst 1.15 too low). HSE06 did about as well. None was of a halogen or in HfO₂, ZrO₂ or Al₂O₃, and a measured barrier can include trapping or be along a harder direction. The search can miss a lower form or path. A second one, with other random starts and twice the effort, moved 3 of 97 barriers by over 0.1 eV. VASP, on the same structures, came within 0.02 eV of 18 r²SCAN barriers of closed-shell defects in hosts with a gap, on average, and 0.11 at worst.", "migration_barrier_eV": {"r2SCAN": 0.4, "HSE06": 0.35}, "r2SCAN_barrier_is_for_travel": "along [0 1 0]", "directions": {"about": "These are r²SCAN's as relaxed, and those by extent count from form A. Directions and planes are in the conventional cell, and stand for their equivalents, which together may span more dimensions than one path does. All but the lowest had a lighter search, and so are upper bounds.", "r2SCAN_barriers_by_extent_of_travel_eV": {"along [0 1 0]": 0.4, "within the (2 0 -1) plane": 2.54, "in all three dimensions": 3.12}}, "path": {"about": "Structures and energies here are r²SCAN's as relaxed, before the final single points, and energies count from form A. A letter stands for all of a form's copies by symmetry, and a hop may be taken either way. Up to five of the lowest forms are listed, with those on the path. Other atoms than those named may lie well off their sites.", "forms": {"A": {"r2SCAN_energy_eV": 0.0, "is": "Au between the sites. Nearest to the guest are 2 O at 1.95 Å and 2 Al at 2.43 Å."}, "B": {"r2SCAN_energy_eV": 0.17, "is": "Au between the sites. Nearest to the guest are 2 O at 1.92 to 2.02 Å."}, "C": {"r2SCAN_energy_eV": 0.2, "is": "Au between the sites. Nearest to the guest are 2 O at 1.96 to 2.00 Å, 1 Al at 2.30 Å and 2 O at 2.35 to 2.36 Å."}, "D": {"r2SCAN_energy_eV": 0.21, "is": "Au between the sites. Nearest to the guest are 2 O at 1.97 to 1.99 Å and 1 O at 2.34 Å."}, "E": {"r2SCAN_energy_eV": 0.25, "is": "Au between the sites. Nearest to the guest are 2 O at 1.99 Å, 2 O at 2.35 to 2.40 Å and 1 Al at 2.41 Å."}}, "hops": [{"hop": 1, "between": ["A", "D"], "largest_moves": "Al by 0.9 Å", "r2SCAN_energies_along_it_eV": [0.0, 0.16, 0.4, 0.29, 0.21], "is_the_highest": true}, {"hop": 2, "between": ["C", "D"], "largest_moves": "Au by 0.7 Å", "r2SCAN_energies_along_it_eV": [0.2, 0.23, 0.26, 0.24, 0.21]}], "a_sequence_of_hops_that_repeats": [1, 2, 2, 1], "at_the_highest_saddle": "Nearest to the guest are 2 O at 1.96 Å and 1 O at 2.45 Å."}, "r2SCAN_as_relaxed_by_sites_in_the_supercell_eV": {"100": 0.46, "240": 0.4, "100, for the larger cell's form and saddle": 0.46}, "structures": {"about": "The cells are the host's r²SCAN ones. The atoms are those within 4.5 Å of the guest, in Å from it, as r²SCAN relaxed them. The saddle needn't lie beside the lowest form.", "space_group": "C2/m (12)", "conventional_cell_ang": [[11.807, 0.0, 0.0], [0.0, 2.909, 0.0], [-1.365, 0.0, 5.451]], "supercell_ang": [[2.729, 8.728, -10.903], [2.729, -8.728, -10.903], [-13.171, 0.0, 5.451]], "lowest_form": ["Au 0.00 0.00 0.00", "O 1.67 0.85 -0.53", "O -1.67 -0.85 0.53", "Al 1.85 0.79 1.36", "Al -1.86 -0.79 -1.36", "O -0.39 -0.78 -2.46", "O 0.38 0.78 2.46", "Al 1.69 -0.82 -1.87", "O -1.33 2.21 0.64", "O 1.32 -2.21 -0.64", "Al -1.69 0.82 1.87", "Al -1.63 2.18 -1.10", "Al 1.63 -2.18 1.10", "O 2.61 -0.77 1.46", "O -2.61 0.76 -1.46", "O -0.28 2.14 -2.30", "O 0.28 -2.14 2.31", "Al 1.60 2.25 -1.76", "Al -1.60 -2.26 1.77", "O 1.69 0.68 -3.08", "O -1.69 -0.68 3.08", "O 2.62 2.31 1.49", "O -2.62 -2.31 -1.49", "Al -0.17 0.70 -3.74", "Al 0.16 -0.70 3.74", "O 3.45 -0.76 -1.44", "O -3.45 0.75 1.44", "O 1.23 3.65 -0.59", "O -1.23 -3.65 0.59", "Al 1.60 3.68 1.13", "Al -1.60 -3.68 -1.12", "O 1.70 -2.20 -3.14", "O -1.70 2.20 3.14", "O 3.43 2.23 -1.46", "O -3.44 -2.23 1.46", "O 0.30 3.64 2.36", "O -0.30 -3.64 -2.36", "Al -1.55 3.68 1.75", "Al 1.55 -3.68 -1.75", "Al -0.17 -2.19 -3.77", "Al 0.17 2.19 3.77"], "highest_saddle": ["Au 0.00 0.00 0.00", "O 1.68 0.92 -0.43", "O -1.65 -0.76 0.75", "O -0.29 -0.69 -2.33", "Al 1.80 0.84 1.44", "Al -2.22 -0.69 -0.95", "Al 1.71 -0.75 -1.78", "O 1.38 -2.15 -0.51", "O -1.25 2.28 0.79", "Al -1.59 0.89 2.03", "O 0.38 0.85 2.59", "Al -1.54 2.29 -0.96", "Al 1.67 -2.11 1.24", "O -2.56 0.93 -1.35", "O -0.21 2.24 -2.18", "O 2.63 -0.68 1.59", "O 0.32 -2.07 2.45", "Al 1.65 2.33 -1.65", "Al -1.55 -2.20 1.95", "O 1.76 0.77 -2.96", "Al -0.12 0.75 -3.58", "O -1.65 -0.63 3.25", "O -2.56 -2.29 -1.38", "O 3.48 -0.68 -1.32", "O -1.18 -3.57 0.74", "O -3.38 0.84 1.60", "O 2.63 2.34 1.62", "Al 0.20 -0.63 3.89", "O 1.28 3.72 -0.45", "Al -1.52 -3.62 -0.98", "O 1.77 -2.15 -3.01", "Al -0.13 -2.10 -3.60", "O -0.23 -3.58 -2.23", "Al 1.60 -3.61 -1.62", "Al 1.65 3.74 1.26", "O -1.65 2.28 3.29", "O -3.39 -2.17 1.62", "O 3.48 2.30 -1.32", "O -4.34 -0.67 -0.48", "O -1.95 0.80 -3.93", "Al -1.50 3.76 1.89", "Al -4.24 -0.67 1.31", "O 0.35 3.71 2.50"]}, "warnings_in_any_run_including_those_set_aside": {"cutoff_below_recommended": "The cutoff of 420 eV is below the recommended 500 eV.", "changed_orbitals": "An atom's p, d or f electrons moved to other orbitals or atoms between two SCF runs.", "neb_end_point": "The last end point is at least 0.273 eV higher than another geometry on the same side of the energy maximum, so the barrier from this end point is underestimated.", "neb_electronic_states": "The barrier may be based on energies from two different electronic states.", "barrier_in_doubt": "The path is highest at an end point, so it has no barrier, to the accuracy of force_tolerance."}, "run_times": ["a first look at one charge, with several r²SCAN relaxations side by side, in our DFT code (101 atoms): 342 s on 16 vCPUs (AMD EPYC).", "a stretch of the search, which is many r²SCAN relaxations and elastic bands, in our DFT code, 2 runs (101 to 241 atoms): 2,669 to 5,469 s each on 16 vCPUs (AMD EPYC).", "r²SCAN single point, in our DFT code, 2 runs (101 atoms): 16 to 18 s each on 16 vCPUs (AMD EPYC).", "r²SCAN single point, at the higher cutoff and on the finer mesh, in our DFT code, 6 runs (241 atoms): 35 to 44 s each on 16 vCPUs (AMD EPYC).", "relaxations in r²SCAN and then in HSE06, in our DFT code, 2 runs (101 atoms): 56 to 87 s each on 16 vCPUs (AMD EPYC).", "elastic bands in r²SCAN and then in HSE06, with their ends' relaxations, in our DFT code, 4 runs (101 atoms): 192 to 232 s each on 16 vCPUs (AMD EPYC).", "HSE06 single point, in our DFT code (101 atoms): 37 s on 16 vCPUs (AMD EPYC).", "r²SCAN single points that test a closed shell against spin-polarised states, in our DFT code, 3 runs (101 to 241 atoms): 40 to 105 s each on 16 vCPUs (AMD EPYC)."]}